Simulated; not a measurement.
{"formula": "Pt3Cd", "space_group": "Cmmm", "property": "electric field gradients and quadrupole couplings", "method": {"name": "r²SCAN", "program": "dft", "known_error": "These runs use's own PAW data, which differ from the ground state's."}, "notes": ["The gradients are for atoms at rest. Vzz is the tensor's principal value of largest size. A site's number counts its element's sites in the structure's order.", "Spin–orbit coupling is left out, which can move the gradients at and beside Pt. In our tests it moved some heavy elements' by next to nothing, and Bi's in Bi₂Se₃ by over half."], "caution": "Some of these results are doubtful; see the notes after them.", "values": {"sites": {"Pt1": {"Vzz_1e21_V_per_m2": -4.98, "asymmetry": 0.66, "Vzz_axis": "along b"}, "Pt2": {"Vzz_1e21_V_per_m2": 6.57, "asymmetry": 0.48, "Vzz_axis": "at 35° to its shortest bond (to Cd)"}, "Cd": {"Vzz_1e21_V_per_m2": 5.4, "asymmetry": 0.47}}}, "structure": {"cell": {"a": 5.767, "b": 7.823, "c": 2.838}, "sites": [["Pt", "2a", 0, 0, 0], ["Pt", "4f", 0.25, 0.25, 0.5], ["Cd", "2b", 0.5, 0, 0]], "relaxed_in": "r²SCAN", "starting_structure": "a calculated one from the Materials Project"}, "ground_state": {"method": "r²SCAN", "program": "dft", "energy_above_hull_meV_per_atom": 0, "magnetic_order": "none"}, "notes_on_the_results": {"notes": ["At Pt1, a coarser mesh of k-points changes the gradient by 6%.", "By Löwdin's projections in the DFT code, Pt1's d orbitals hold 9.01 electrons, and dxy + dx²−y² − (dxz + dyz)/2 − dz² is +0.03, with z along the axis of Vzz; Pt2's d orbitals hold 9.15 electrons, and dxy + dx²−y² − (dxz + dyz)/2 − dz² is −0.13, with z along the axis of Vzz. These counts move charge from anions to cations, so they compare only between sites with like neighbours, and to about 0.03 electron. A positive imbalance makes Vzz more positive, but uneven p orbitals, which aren't counted, often outweigh it.", "The gradient at Pt1 and Pt2 is what is left of large parts that cancel.", "At Cd, a coarser mesh of k-points may change the gradient by up to a quarter, or by 0.04 × 10²¹ V/m² where it is small.", "We haven't compared a gradient at Pt1 and Pt2 with measurement, so the known error doesn't cover it.", "The remaining notes are on the crystal's structure and ground state.", "Only estimates put some other structures of this formula higher, so one may still be lower. They rest partly on a stored DFT result in the DFT code's r²SCAN, and partly on a structure that a learned potential relaxed, and DFT didn't."]}, "run_times": {"this_property": ["r²SCAN single point with electric field gradients (4 atoms, 16,000 k-points): 26 s on 16 vCPUs (Intel Xeon).", "r²SCAN single point with electric field gradients on a coarser k-mesh as a check (4 atoms, 5,880 k-points): 27 s on 4 vCPUs (Intel Xeon).", "r²SCAN single point (4 atoms, 3,072 k-points): 35 s on 4 vCPUs (AMD EPYC).", "Together these used 11 vCPU-minutes."]}}